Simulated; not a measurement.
{"formula": "Ba5MnN5", "space_group": "C2/m", "property": "refractive index and optical absorption", "method": {"name": "r²SCAN by independent particles, moved to HSE06's gap, without excitons, local fields, phonons or spin–orbit coupling", "program": "dft", "known_error": "Our tests don't cover a spectrum that fails its checks."}, "notes": ["Optical spectrum by independent particles, in the DFT code with r²SCAN, without excitons, local fields, phonons or spin–orbit coupling. Every transition is moved up by 0.43 eV, which makes the least direct gap 0.56 eV, as in HSE06. That is also its band gap.", "HSE06 can hold up moments and open a false gap in a compound that is really a metal, as many with one d electron or a mixed valence are.", "The remaining notes are on the crystal's structure and ground state.", "r²SCAN can choose the wrong magnetic order, or give one to a crystal that really has none."], "caution": "Some of these results are doubtful; see the notes after them.", "structure": {"cell": {"a": 10.51, "b": 11.713, "c": 9.437, "beta": 111.1}, "sites": [["Ba", "4i", 0.0757, 0, 0.2026], ["Ba", "4i", 0.3345, 0, 0.0086], ["Ba", "4i", 0.3875, 0, 0.6145], ["Ba", "8j", 0.1724, 0.2645, 0.7584], ["Mn", "4g", 0, 0.2428, 0], ["N", "4i", 0.3508, 0, 0.3113], ["N", "8j", 0.0602, 0.3264, 0.1606], ["N", "8j", 0.1293, 0.153, 0.9935]], "relaxed_in": "r²SCAN", "starting_structure": "a guess, made by putting other elements into another crystal's structure, and relaxing or resizing it with learned potentials"}, "values": {"refractive_index_at_589_nm": null, "onset_of_direct_absorption_at_1_per_μm_eV": null}, "ground_state": {"method": "r²SCAN", "program": "dft", "energy_above_hull_meV_per_atom": 0, "magnetic_order": "antiferromagnetic"}, "notes_on_the_results": {"notes": ["The unshifted direct gap is under 0.15 eV. The dipoles grow as one over that gap, and a shift doesn't shrink them, so the absorption near the edge can be far too high. So none of the figures in these notes is given as a value.", "The transition across r²SCAN's least direct gap is weak: its Kane energy 2|p|²/m is 0.06 eV, as a mean over polarisations. The first one at that point whose mean Kane energy is 1 eV or more lies 1.84 eV higher.", "Averaged over polarisations, absorption reaches 1 per μm (10⁴ cm⁻¹) at 0.56 eV, which is at the band gap of 0.56 eV, and 10 per μm at 0.75 eV. At 589 nm (2.10 eV) it is 15 per μm.", "The polarisations' onsets lie close together: their spread, from where one reaches 1 per μm to where all do, is 0.07 eV.", "Up to 8 eV, the mean ε₂, smoothed by 0.1 eV, has peaks of 9.6 at 1.0 eV, 5.4 at 2.6 eV and 5.8 at 5.9 eV.", "With the ions held, the mean permittivity is 12.15 in the static limit, for a long-wave index of 3.49 and a birefringence of 0.698. At 589 nm the mean refractive index is 2.38 (1.98 at 48° from c, 2.42 at 27° from a and 2.72 nearly perpendicular to the ac plane), with a birefringence of 0.744. That photon's energy lies above the direct gap, so the index there is the real part of a complex one, and can change fast with the wavelength. The mean index rises by 0.1748 from 656 to 486 nm, for an Abbe number of 8.0, which doesn't count, since the crystal absorbs at or near those wavelengths.", "Sunlight (AM1.5G) offers 64.5 mA/cm² above the band gap of 0.56 eV, of which a film 500 nm thick on a mirror, with no reflection at its front, absorbs 64.1. With only the radiative loss of a perfect absorber with that gap, the film's efficiency would be 17.3%.", "The shift exceeds the gap that it corrects, so the strength of the absorption near the edge is uncertain. In a magnet one shift for all transitions is crude, and those within an ion's own shell, which colour many such crystals, are missing. Its magnetic order, with its orbitals, has less symmetry than the given structure, and so adds to any difference between polarisations. Domains, or warmth, would average that part out.", "The remaining notes are on the crystal's structure and ground state.", "Calculated moments can open a gap as narrow as this crystal's in one that is really a metal, as r²SCAN's do in TaSe₂, though a real gap may also be wider."]}, "run_times": {"this_property": ["HSE06 single point with band energies, 3 runs (44 atoms, 6 k-points, spin-polarised): from 2.0 min to 2.3 min (both of those: bands at 8 k-points) on 32 vCPUs (AMD EPYC), summing to 6.5 min.", "PBEsol+U single point, 4 runs (44 atoms, 4 k-points, spin-polarised): 22 to 39 s each on 4 vCPUs (AMD EPYC), summing to 2.0 min.", "PBEsol+U search for the lowest filling of the orbitals (44 atoms, 4 k-points, spin-polarised, light settings): 2.0 min on 16 vCPUs (AMD EPYC).", "r²SCAN single point with independent-particle optics (44 atoms, 120 k-points, 497 bands, k·p interpolation between the k-points, spin-polarised): 13 min on 32 vCPUs (AMD EPYC).", "r²SCAN single point with independent-particle optics (44 atoms, 120 k-points, 1 k-point for the optics, 174 empty bands, spin-polarised): 7.4 min on 32 vCPUs (AMD EPYC).", "Together these used 15 vCPU-hours."]}}